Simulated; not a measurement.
{"subject": "A step of wet etching: the Ge–Ge bond of GeH₂(OH)–GeH₃, attacked in water by HO₂⁻, as an oxidant, with 3 further water molecules", "context": "The cluster is a free molecule that stands for one site of germanium, with no lattice to hold it. The etchant is met in the SC-1 clean. Clusters and etchants are crossed systematically, so this needn't be a workable etch, and one step's rate isn't a film's etch rate.", "cluster_smiles": "[OH][GeH2:1][GeH3:2]", "etchant_smiles": "[O-:3][OH:4]", "numbered_atoms": "1 is the centre, 2 leaves it, and 3 or an atom like it attacks, and parts from 4. Protons on N, O, S and halogens are free to move, so the names are of the starting forms.", "total_charge": -1, "method": {"search": "A learned potential (OrbMol-v2), with a correction for the solvent that we fitted to DFT, searched at random for the complexes, intermediates and saddles, with protons passing directly or by way of the other molecules. It kept only paths on which the named etchant breaks the named bond, though a water may bind the centre too, and which leave the cluster's other bonds whole. So an attack by another of the molecules, on another bond or on a capping group may be faster. Most of that search ran on a quicker network that we taught to copy the potential, which then refined the lowest. All structures are closed shells, so no path by way of radicals, or of the solid's own electrons and holes, was searched.", "structures_and_vibrations": "B3LYP-D4 in PySCF, in a C-PCM continuum of water with SMD's radii (but at least 2 Å for metals), then converged the lowest candidates, followed each saddle downhill to both its ends by relaxations in short steps, and gave the vibrations, by differences of its forces. Its basis is def2-SVP on H to F, and def2-TZVP on heavier atoms without the main groups' f functions, with diffuse functions on N, chalcogens and halogens. Every structure, vibration and energy here is from DFT or beyond. ", "energies": "Final energies are single points by PySCF, in the def2-TZVPD basis with density fitting, in SMD's continuum of water at 25 °C, with SMD18's radii for Br and I and at least 2 Å for each metal. Elements past Kr have def2's scalar-relativistic core potentials, and there is no other relativity, no spin–orbit coupling and no counterpoise correction. The second continuum is C-PCM, with 1.2 times the van der Waals radii (1.32 Å for H, and at least 2.4 Å for metals) and no surface tensions. The values in a vacuum are on the same structures. There most ions with two or more negative charges don't bind their last electrons, which only the basis holds in. CCSD(T) is a composite estimate of its basis limit in a vacuum, with ωB97M-V's solvation energy added: Hartree–Fock in quadruple zeta, MP2's correlation extrapolated from triple and quadruple zeta (both by PySCF), and Psi4's DLPNO-CCSD(T) less its local MP2 in triple zeta, with its normal cut-offs, but for a tight one on pairs and looser ones on triples. The bases are jun-cc-pV(n+d)Z for H, B to F and Al to Cl, cc-pwCVnZ for the d block, and aug-cc-pwCVnZ less its highest diffuse shell for the heavier p block, with core potentials from Cu on. The d block's outer cores and the heavier p block's d shells are correlated, and other cores are frozen. On 14 small reactions of ours, the local approximation was 0.014 eV (0.6% of their mean size) from canonical CCSD(T) on average, and at most 0.04 eV (3%), and bound every complex a little too weakly.", "charges_and_bond_orders": "Charges, Wiberg's bond orders (both in intrinsic atomic orbitals) and frontier levels are ωB97M-V's in SMD. Atoms are numbered by their lines in that point's own structure, and angles are in degrees.", "free_energies": "A free energy adds to each method's energy the zero-point and thermal terms of a rigid rotor and harmonic oscillator, with Grimme's free-rotor entropy for soft modes, at 1 mol/L. Each state is the lowest arrangement that was found for it, with no symmetry number or entropy of conformers, so values are for one bond. Changes of conformer and of hydrogen bonds, the moves of protons away from an intermediate's centre or within the reactants' and products' complexes, and a metal's uptake of water are all taken to be fast.", "barriers_and_rates": "The barrier is the largest rise in free energy along the path, from the separate reactants, their complex, or any intermediate that is reached before that rise's top. B3LYP-D4, with estimated thermal terms, judges which minima off the path are so reached. But where such a minimum seemed deep enough to raise the barrier, and its way in lay within about 30 kJ/mol of that top, ωB97M-V at 25 °C settles it for all methods. Every method's barrier is along the path that is lowest by ωB97M-V, which needn't be its own lowest. Rates are Eyring's, with no tunnelling or recrossing. The continuum is that of pure water at 25 °C at every temperature, which is a rough stand-in for a hot or concentrated bath, and its own entropy is counted in the energy. Bringing molecules together costs a gas's entropy here, so a barrier from the separate reactants probably grows too fast with temperature, by roughly 15 kJ/mol in 100 K, and these rates give no reliable activation energy."}, "known_errors": "These calculations missed their check against measurements, in every method. On 31 measured rates of molecules in water, ωB97M-V's barriers are 13 kJ/mol (17%) off on average, which is over a hundredfold in rate. It orders 49 of 53 clearly different pairs of molecules' rates rightly, but its differences are about as far off as the measured ones are large. Against 19 etch rates of Si, Ge and their compounds, each taken as one site's barrier, it's 27 kJ/mol (30%) off, and orders only 16 of 21 clear pairs rightly, so it doesn't predict selectivities. Its 22 activation energies are 30 kJ/mol (51%) too low on average. No molecule tested an oxidation, fluoride's attack on Si, or any bond of Si or Ge but Si–O, and nothing tested HfO₂, ZrO₂, a low-k film or any III–V compound but AlN. For bonds of Ge, ωB97M-V rightly makes SiGe slower than Si in TMAH, but with a barrier 40 kJ/mol (46%) too high. That of Ge in H₂O₂ is 57 (83%) too high, which wrongly makes it slower than Si there, though it really etches far faster. In our oxidations by peroxides, ωB97M-V is on average 14 kJ/mol (about 12% of the barrier) above CCSD(T) at 100 highest saddles whose O–O is over 1.7 Å, by up to 49, but on average level with it at 292 shorter ones. So a barrier with a long O–O is probably too high, and its choice between two mechanisms with unlike O–O lengths is unreliable. The products' complex is the lowest oxidised form that was found, which may lie further steps beyond the last saddle. In our own tests, three new searches in place of the one, with an earlier and less thorough way of following them up, moved 102 barriers by 4 kJ/mol (6%) on average, 13 of them by over 10, and by at most 26. Converging and vibrating the structures again in a triple-zeta basis on every atom moved 21 smaller cases' barriers by 1.2 kJ/mol (1.4%) on average, and by at most 4. The forces leave out the grid's response. Adding it, on a finer grid, moved 34 structures' free energies by 0.3 kJ/mol on average (0.4% of a typical barrier), and by at most 3.", "separate_reactants": {"about": "The zero of every level is the cluster alone at 1 mol/L, and the etchant together with its waters at 1 mol/L, each in the continuum. The etchant's waters are arranged as in a further search, for forms with fewer hydrogen bonds, whose softer vibrations lower the free energy. ", "cluster": {"centre": "Ge2", "centre's_charge": 0.71, "centre's_neighbours": [{"atoms": "Ge2–Ge3", "group": "GeH₃, which leaves", "length_ang": 2.438, "bond_order": 0.96, "charge": 0.25}, {"atoms": "Ge2–O1", "group": "OH", "length_ang": 1.837, "bond_order": 0.73, "charge": -0.9, "hydrogen_bonds_accepted": 0, "angle_from_the_leaving_atom": 110}, {"atoms": "Ge2–H5", "group": "H", "length_ang": 1.545, "bond_order": 0.93, "charge": -0.11, "angle_from_the_leaving_atom": 113}, {"atoms": "Ge2–H6", "group": "H", "length_ang": 1.539, "bond_order": 0.95, "charge": -0.1, "angle_from_the_leaving_atom": 114}], "highest_filled_eV": -9.608, "lowest_empty_eV": 1.107}, "etchant_with_its_waters": {"molecules": "HO₂⁻ + 3 H₂O", "highest_filled_eV": -8.871, "imaginary_modes_counted_as_real_per_cm": ["54i"]}}, "mechanism": "oxidation in one step", "lowest_path_found": [{"point": "the reactants' complex", "molecules": "Ge₂H₆O + HO₂⁻ + 3 H₂O", "free_energy_at_25_C_kJ_per_mol": {"ωB97M-V": 27.9, "PBE0-D3(BJ)": 24.3, "r²SCAN-D4": 22.2, "LC-ωPBE-D3(BJ)": 29.5, "ωB97M-V in C-PCM": 29.6}, "energy_without_thermal_terms_by_ωB97M-V_kJ_per_mol": -40.6, "centre": "Ge2", "centre's_charge": 0.69, "centre's_neighbours": [{"atoms": "Ge2–Ge3", "group": "GeH₃, which leaves", "length_ang": 2.441, "bond_order": 0.96, "charge": 0.23}, {"atoms": "Ge2–O1", "group": "OH", "length_ang": 1.82, "bond_order": 0.76, "charge": -0.89, "hydrogen_bonds_accepted": 1, "angle_from_the_leaving_atom": 110}, {"atoms": "Ge2–H10", "group": "H", "length_ang": 1.542, "bond_order": 0.95, "charge": -0.1, "angle_from_the_leaving_atom": 113}, {"atoms": "Ge2–H11", "group": "H", "length_ang": 1.546, "bond_order": 0.93, "charge": -0.11, "angle_from_the_leaving_atom": 112}]}, {"point": "saddle 1", "what": "Between the two ends of its descents, Ge2–O4 forms, Ge3–O4 forms, Ge2–Ge3 breaks, O4–O5 breaks and H9 moves from O1 to O5.", "unstable_mode_per_cm": "489i", "that_mode_mostly_changes": ["O4–O5", "Ge3–O4"], "free_energy_at_25_C_kJ_per_mol": {"ωB97M-V": 99.4, "PBE0-D3(BJ)": 84.7, "r²SCAN-D4": 52.3, "LC-ωPBE-D3(BJ)": 127.6, "ωB97M-V in C-PCM": 82.0}, "energy_without_thermal_terms_by_ωB97M-V_kJ_per_mol": 32.2, "centre": "Ge2", "centre's_charge": 0.88, "centre's_neighbours": [{"atoms": "Ge2–Ge3", "group": "GeH₃, which leaves", "length_ang": 2.634, "bond_order": 0.62, "charge": 0.14}, {"atoms": "Ge2–O1", "group": "OH", "length_ang": 1.9, "bond_order": 0.59, "charge": -0.89, "hydrogen_bonds_accepted": 1, "angle_from_the_leaving_atom": 156}, {"atoms": "Ge2–O4", "group": "O(O)", "length_ang": 1.9, "bond_order": 0.57, "charge": -0.54, "hydrogen_bonds_accepted": 1, "angle_from_the_leaving_atom": 66}, {"atoms": "Ge2–H10", "group": "H", "length_ang": 1.553, "bond_order": 0.88, "charge": -0.14, "angle_from_the_leaving_atom": 95}, {"atoms": "Ge2–H11", "group": "H", "length_ang": 1.547, "bond_order": 0.9, "charge": -0.13, "angle_from_the_leaving_atom": 97}], "other_changing_bonds": [{"atoms": "Ge3–O4", "length_ang": 2.555, "bond_order": 0.2}, {"atoms": "O4–O5", "length_ang": 1.668, "bond_order": 0.77}]}, {"point": "the products' complex", "molecules": "Ge₂H₅O₂⁻ + 4 H₂O", "free_energy_at_25_C_kJ_per_mol": {"ωB97M-V": -336.9, "PBE0-D3(BJ)": -326.4, "r²SCAN-D4": -338.7, "LC-ωPBE-D3(BJ)": -332.9, "ωB97M-V in C-PCM": -339.8}, "energy_without_thermal_terms_by_ωB97M-V_kJ_per_mol": -409.6, "centre": "Ge2", "centre's_charge": 1.12, "centre's_neighbours": [{"atoms": "Ge2–Ge3", "group": "GeH₃(O), which leaves", "length_ang": 3.26, "bond_order": 0, "charge": 0.81}, {"atoms": "Ge2–O1", "group": "O", "length_ang": 1.743, "bond_order": 0.98, "charge": -1.02, "hydrogen_bonds_accepted": 2}, {"atoms": "Ge2–O4", "group": "O(Ge)", "length_ang": 1.845, "bond_order": 0.64, "charge": -0.92, "hydrogen_bonds_accepted": 2}, {"atoms": "Ge2–H10", "group": "H", "length_ang": 1.546, "bond_order": 0.88, "charge": -0.14}, {"atoms": "Ge2–H11", "group": "H", "length_ang": 1.546, "bond_order": 0.88, "charge": -0.14}]}], "barrier": {"at_25_C_kJ_per_mol": {"ωB97M-V": 99.4, "PBE0-D3(BJ)": 84.7, "r²SCAN-D4": 52.3, "LC-ωPBE-D3(BJ)": 127.6, "ωB97M-V in C-PCM": 82.0}, "range_over_the_methods_kJ_per_mol": 75.3, "that_range_as_percent_of_ωB97M-V's_barrier": 76, "by_ωB97M-V_it_runs": "from the separate reactants to saddle 1", "its_parts_by_ωB97M-V_kJ_per_mol": {"energy_in_a_vacuum": -50.2, "the_continuum": 82.4, "zero_point_energy": 8.4, "thermal_enthalpy": -3.5, "minus_T_times_entropy": 62.2}, "the_same_rise_by_the_structures'_B3LYP-D4_kJ_per_mol": 89.9}, "rates": [{"celsius": 25, "barrier_by_ωB97M-V_kJ_per_mol": 99.4, "log10_of_the_rate_per_second_with_1_mol_per_L_of_etchant": {"ωB97M-V": -4.6, "PBE0-D3(BJ)": -2.0, "r²SCAN-D4": 3.6, "LC-ωPBE-D3(BJ)": -9.6, "ωB97M-V in C-PCM": -1.6}, "log10_of_the_dilute_rate_constant_from_the_separate_reactants_by_ωB97M-V_L_per_mol_s": -4.6}, {"celsius": 80, "barrier_by_ωB97M-V_kJ_per_mol": 110.3, "log10_of_the_rate_per_second_with_1_mol_per_L_of_etchant": {"ωB97M-V": -3.5, "PBE0-D3(BJ)": -1.3, "r²SCAN-D4": 3.5, "LC-ωPBE-D3(BJ)": -7.6, "ωB97M-V in C-PCM": -0.9}}], "another_path": {"mechanism": "oxidation in several steps", "points": ["the reactants' complex", {"point": "held point 1", "what": "No lower saddle was found for this part, in which Ge2–O4 forms. In its place this is the structure relaxed with Ge2–O4 held apart, from which DFT falls to the bonded side when it's let go.", "force_left_on_that_bond_eV_per_ang": 0.06, "free_energy_at_25_C_kJ_per_mol": {"ωB97M-V": 31.1, "PBE0-D3(BJ)": 33.6, "r²SCAN-D4": 30.8, "LC-ωPBE-D3(BJ)": 32.7, "ωB97M-V in C-PCM": 34.4}, "energy_without_thermal_terms_by_ωB97M-V_kJ_per_mol": -20.4, "centre": "Ge2", "centre's_charge": 0.69, "centre's_neighbours": [{"atoms": "Ge2–Ge3", "group": "GeH₃, which leaves", "length_ang": 2.438, "bond_order": 0.96, "charge": 0.24}, {"atoms": "Ge2–O1", "group": "OH", "length_ang": 1.842, "bond_order": 0.72, "charge": -0.9, "hydrogen_bonds_accepted": 0, "angle_from_the_leaving_atom": 108}, {"atoms": "Ge2–O4", "group": "O(O)", "length_ang": 3.458, "bond_order": 0, "charge": -0.55, "hydrogen_bonds_accepted": 3, "angle_from_the_leaving_atom": 78}, {"atoms": "Ge2–H10", "group": "H", "length_ang": 1.538, "bond_order": 0.94, "charge": -0.1, "angle_from_the_leaving_atom": 115}, {"atoms": "Ge2–H11", "group": "H", "length_ang": 1.543, "bond_order": 0.93, "charge": -0.11, "angle_from_the_leaving_atom": 114}]}, {"point": "intermediate 1", "what": "an adduct", "molecules": "Ge₂H₇O₃⁻ + 3 H₂O", "free_energy_at_25_C_kJ_per_mol": {"ωB97M-V": 30.1, "PBE0-D3(BJ)": 33.6, "r²SCAN-D4": 27.2, "LC-ωPBE-D3(BJ)": 37.5, "ωB97M-V in C-PCM": 22.6}, "energy_without_thermal_terms_by_ωB97M-V_kJ_per_mol": -42.6, "centre": "Ge2", "centre's_charge": 0.69, "centre's_neighbours": [{"atoms": "Ge2–Ge3", "group": "GeH₃, which leaves", "length_ang": 2.444, "bond_order": 0.95, "charge": 0.21}, {"atoms": "Ge2–O1", "group": "OH", "length_ang": 1.99, "bond_order": 0.49, "charge": -0.91, "hydrogen_bonds_accepted": 1, "angle_from_the_leaving_atom": 94}, {"atoms": "Ge2–O5", "group": "O(O)", "length_ang": 2.121, "bond_order": 0.36, "charge": -0.56, "hydrogen_bonds_accepted": 1, "angle_from_the_leaving_atom": 92}, {"atoms": "Ge2–H10", "group": "H", "length_ang": 1.544, "bond_order": 0.92, "charge": -0.12, "angle_from_the_leaving_atom": 117}, {"atoms": "Ge2–H11", "group": "H", "length_ang": 1.542, "bond_order": 0.91, "charge": -0.12, "angle_from_the_leaving_atom": 123}]}, {"point": "saddle 2", "what": "Between the two ends of its descents, Ge3–O4 forms, Ge2–Ge3 breaks, O4–O5 breaks and H9 moves from O1 to O5.", "unstable_mode_per_cm": "508i", "that_mode_mostly_changes": ["O4–O5", "Ge3–O4"], "free_energy_at_25_C_kJ_per_mol": {"ωB97M-V": 106.4, "PBE0-D3(BJ)": 92.0, "r²SCAN-D4": 55.2, "LC-ωPBE-D3(BJ)": 137.3, "ωB97M-V in C-PCM": 90.1}, "energy_without_thermal_terms_by_ωB97M-V_kJ_per_mol": 35.3, "centre": "Ge2", "centre's_charge": 0.87, "centre's_neighbours": [{"atoms": "Ge2–Ge3", "group": "GeH₃(O), which leaves", "length_ang": 2.628, "bond_order": 0.62, "charge": 0.17}, {"atoms": "Ge2–O1", "group": "OH", "length_ang": 1.931, "bond_order": 0.54, "charge": -0.86, "hydrogen_bonds_accepted": 2, "angle_from_the_leaving_atom": 153}, {"atoms": "Ge2–O4", "group": "O(Ge)(O)", "length_ang": 1.879, "bond_order": 0.61, "charge": -0.56, "hydrogen_bonds_accepted": 1, "angle_from_the_leaving_atom": 66}, {"atoms": "Ge2–H10", "group": "H", "length_ang": 1.55, "bond_order": 0.88, "charge": -0.14, "angle_from_the_leaving_atom": 95}, {"atoms": "Ge2–H11", "group": "H", "length_ang": 1.544, "bond_order": 0.91, "charge": -0.12, "angle_from_the_leaving_atom": 99}], "other_changing_bonds": [{"atoms": "Ge3–O4", "length_ang": 2.52, "bond_order": 0.22}, {"atoms": "O4–O5", "length_ang": 1.699, "bond_order": 0.74}]}, "the products' complex"], "barrier_at_25_C_kJ_per_mol": {"ωB97M-V": 106.4, "PBE0-D3(BJ)": 92.0, "r²SCAN-D4": 55.2, "LC-ωPBE-D3(BJ)": 137.3, "ωB97M-V in C-PCM": 90.1}}, "net_reaction": {"about": "That bond's reaction with the neutral reagent, between separate molecules in the continuum with no explicit water, each at 1 mol/L but for water, which is pure. The path's own products may differ from these, as by taking up water. Against eight measured equilibria, ωB97M-V's net reactions are 28 kJ/mol (109%) too favourable for the four in which HF replaces a borate's OH, and 6 (47%) off on average for the rest.", "smiles": "OO + [OH][GeH2][GeH3] >> O + [OH][GeH2][O][GeH3]", "free_energy_at_25_C_kJ_per_mol": {"ωB97M-V": -370.8, "PBE0-D3(BJ)": -354.2, "r²SCAN-D4": -364.3, "LC-ωPBE-D3(BJ)": -369.0, "CCSD(T)": -378.1, "ωB97M-V in C-PCM": -367.5}, "energy_without_thermal_terms_by_ωB97M-V_kJ_per_mol": -385.3}, "other_saddles_or_held_points": {"about": "These are the structures' own B3LYP-D4 energies, with no thermal terms, above the reactants' complex. None is on the paths above.", "list": [{"between": ["the reactants' complex", "an adduct"], "is_a_saddle": true, "energy_kJ_per_mol": 33.3, "changing_bonds_ang": ["Ge–O 2.74", "O–H 1.27", "O–H 1.16"]}, {"between": ["an intermediate with the bond broken and a new group on the centre", "an adduct"], "is_a_saddle": true, "energy_kJ_per_mol": 104.0, "changing_bonds_ang": ["Ge–Ge 3.02"]}]}, "starts_in_the_search": 7972, "series": ["Ge–GeH₃, with H or OH on the centre, in which what changes is the number of OH groups on the centre", "MH₂(OH)–M′H₃, in which what changes is the elements M and M′", "GeH₂(OH)–GeH₃ with each etchant"], "structures_ang": {"the separate cluster": ["O 1.021 1.671 0.957", "Ge -0.526 0.808 0.470", "Ge 0.019 -1.160 -0.861", "H 1.632 1.067 1.407", "H -1.287 0.465 1.771", "H -1.271 1.908 -0.305", "H 0.928 -2.103 -0.048", "H -1.270 -1.915 -1.242", "H 0.755 -0.741 -2.148"], "the reactants' complex": ["O -0.814 -1.523 -0.590", "Ge -1.878 -0.377 -1.521", "Ge -1.924 1.803 -0.425", "O 1.775 0.492 -1.230", "O 1.541 -0.492 -0.175", "O 3.683 -2.021 -0.198", "O 0.869 0.750 2.038", "O -1.207 -1.185 2.156", "H 0.121 -1.138 -0.474", "H -3.254 -1.072 -1.525", "H -1.329 -0.289 -2.964", "H -0.495 2.378 -0.314", "H -2.514 1.698 0.994", "H -2.776 2.795 -1.245", "H 1.077 1.152 -1.073", "H 4.339 -1.566 0.349", "H 2.874 -1.420 -0.184", "H 0.443 1.576 1.765", "H 1.166 0.316 1.175", "H -1.169 -1.392 1.193", "H -0.526 -0.484 2.248"], "saddle 1": ["O 0.907 -1.590 -1.146", "Ge 1.367 0.215 -0.769", "Ge 1.513 2.396 0.699", "O 1.026 -0.083 1.076", "O 0.725 -1.646 1.576", "O -1.611 0.477 1.627", "O -3.126 -1.168 -0.057", "O -1.508 -1.763 -2.262", "H 0.825 -2.026 -0.272", "H 0.393 0.826 -1.812", "H 2.847 0.196 -1.218", "H 0.203 2.958 1.317", "H 2.587 2.489 1.818", "H 1.943 3.473 -0.354", "H 1.586 -1.821 1.992", "H -1.733 1.421 1.444", "H -0.655 0.314 1.436", "H -2.585 -0.577 0.512", "H -2.557 -1.358 -0.838", "H -0.590 -1.695 -1.866", "H -1.554 -1.039 -2.904"], "the products' complex": ["O -0.687 -0.685 1.631", "Ge 0.964 -0.752 1.078", "Ge 2.480 0.220 -1.640", "O 1.017 0.084 -0.565", "O -1.215 -0.741 -2.046", "O -2.488 -1.851 0.180", "O -0.318 2.529 -0.310", "O -1.795 1.644 1.890", "H -0.874 2.326 0.477", "H 1.932 0.055 1.973", "H 1.453 -2.195 0.817", "H 2.807 -1.187 -2.168", "H 3.636 0.789 -0.799", "H 2.046 1.177 -2.759", "H -0.419 -0.423 -1.565", "H -1.738 -1.183 -1.339", "H -2.362 -2.808 0.260", "H -1.768 -1.435 0.772", "H 0.177 1.691 -0.451", "H -1.505 2.015 2.735", "H -1.343 0.730 1.829"], "held point 1": ["O -3.321 -1.093 2.108", "Ge -1.929 -0.583 1.015", "Ge 0.145 -0.903 2.256", "O 0.445 0.545 -1.232", "O -0.493 1.006 -2.255", "O 2.865 1.089 -2.155", "O 0.629 -2.050 -1.618", "O 0.399 2.429 0.600", "H -3.201 -2.002 2.422", "H -2.290 0.884 0.727", "H -2.039 -1.435 -0.265", "H 0.232 0.129 3.398", "H 0.139 -2.316 2.879", "H 1.385 -0.764 1.357", "H 0.087 1.407 -2.925", "H 1.951 0.896 -1.785", "H 3.058 1.995 -1.873", "H 0.560 -1.054 -1.473", "H 1.398 -2.163 -2.194", "H 0.394 1.694 -0.092", "H -0.415 2.289 1.104"], "intermediate 1": ["O 1.148 1.182 2.012", "Ge -0.117 -0.238 1.425", "Ge 1.433 -1.159 -0.225", "O -1.476 -2.875 0.891", "O -1.715 -1.449 0.735", "O -1.764 -0.730 -1.820", "O -0.679 1.873 -2.034", "O 1.246 2.730 -0.147", "H 2.007 0.811 2.265", "H -0.195 -0.945 2.795", "H -1.143 0.861 1.085", "H 2.788 -1.482 0.448", "H 0.927 -2.462 -0.888", "H 1.715 -0.146 -1.354", "H -0.897 -3.092 0.138", "H -1.795 -1.047 -0.869", "H -2.691 -0.661 -2.093", "H -0.029 2.074 -1.325", "H -1.002 0.960 -1.869", "H 0.985 3.618 0.140", "H 1.253 2.178 0.692"], "saddle 2": ["O 0.902 -0.705 -1.761", "Ge 1.549 0.512 -0.409", "Ge 1.576 1.484 2.032", "O 0.686 -0.565 0.866", "O 0.141 -2.100 0.384", "O -2.537 -2.151 0.934", "O -1.637 0.064 -2.258", "O -1.952 0.635 0.470", "H 1.519 -0.771 -2.506", "H 0.949 1.783 -1.063", "H 3.066 0.315 -0.613", "H 0.228 1.867 2.697", "H 2.392 0.711 3.102", "H 2.331 2.842 1.844", "H 0.332 -1.950 -0.570", "H -1.569 -2.215 0.730", "H -2.682 -1.188 0.851", "H -1.611 0.851 -2.823", "H -0.687 -0.221 -2.172", "H -1.912 0.508 -0.506", "H -1.085 0.292 0.771"]}, "run_times": ["search by a learned potential (OrbMol-v2) plus a model of solvation, 2 runs (12 to 21 atoms): 329 to 1,463 s each on 16 vCPUs (AMD EPYC).", "convergence of saddles, with the descents to their ends, by B3LYP-D4 in C-PCM water, in PySCF, 6 runs (21 atoms): 49 to 576 s each on 8 vCPUs (AMD EPYC, Intel Xeon).", "relaxation of the lowest candidates by B3LYP-D4 in C-PCM water, in PySCF, 4 runs (21 atoms): 33 to 342 s each on 8 vCPUs (AMD EPYC).", "vibrations by B3LYP-D4 in C-PCM water, in PySCF, 6 runs (21 atoms): 368 to 773 s each on 16 vCPUs (AMD EPYC, Intel Xeon).", "search by a learned potential (OrbMol-v2) plus a model of solvation, 4 runs (3 to 10 atoms): 10 to 176 s each on 4 vCPUs (AMD EPYC).", "relaxation of the lowest candidates by B3LYP-D4 in C-PCM water, in PySCF, 5 runs (3 to 12 atoms): 17 to 186 s each on 4 vCPUs (AMD EPYC).", "vibrations by B3LYP-D4 in C-PCM water, in PySCF, 5 runs (3 to 12 atoms): 7 to 170 s each on 4 vCPUs (AMD EPYC).", "def2-TZVPD single points in PySCF, in four functionals in SMD water, and in ωB97M-V also in C-PCM and a vacuum, 11 runs (3 to 21 atoms): 18 to 595 s each on 4 vCPUs (AMD EPYC, Intel Xeon)."]}